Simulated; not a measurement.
{"formula": "PdTi3S6", "space_group": "R-3", "property": "relaxed structure and formation energy", "method": {"name": "r²SCAN", "program": "dft", "known_error": "On compounds other than oxides and halides in our tests, it missed measured formation enthalpies by 0.06 eV per atom and volumes by 1.6% on average. Its competing phases and elements may have used one too. Put on one zero, their energies agreed within 0.13 meV per atom in nine of ten, but about one magnetic run in fifty ended in another state."}, "notes": ["A learned potential took the relaxation's first steps, and DFT finished it. No distortion of lower symmetry was looked for, except any that an order of spins or orbitals brings, so the crystal may be unstable against one.", "The hull is built from a list of measured and predicted phases of these elements, in the same method. Most of those were relaxed by a learned potential and then loosely by DFT, which in a few left the potential's cell as it was.", "In our tests the cohesive energies of 22 transition metals missed by 0.4 eV per atom on average, and a compound carries its elements' errors in proportion.", "The states at the Fermi level are averaged over about 0.1 eV.", "A label such as Ti1 counts that element's sites, in the structure's order."], "structure": {"cell": {"a": 5.938, "c": 17.775}, "sites": [["Pd", "3a", 0, 0, 0], ["Ti", "3b", 0, 0, 0.5], ["Ti", "6c", 0, 0, 0.1708], ["S", "18f", 0.0018, 0.335, 0.0868]], "relaxed_in": "r²SCAN", "before_relaxation": {"source": "a calculated one from the Alexandria database", "space_group": "R-3", "cell": {"a": 5.919, "c": 17.944}, "sites": [["Pd", "3a", 0, 0, 0], ["Ti", "3b", 0, 0, 0.5], ["Ti", "6c", 0, 0, 0.169], ["S", "18f", 0.001, 0.3364, 0.0864]]}}, "values": {"formation_energy_eV_per_atom": -1.379, "energy_above_hull_meV_per_atom": 0, "cohesive_energy_eV_per_atom": 4.97, "band_gap_eV": 0.0, "states_at_fermi_level_per_eV_per_atom": 0.25, "unenhanced_sommerfeld_coefficient_mJ_per_K2_per_mol_of_atoms": 0.58, "density_g_per_cm3": 4.06, "volume_Å3_per_atom": 18.09, "magnetic_order": "none", "dimensions_of_bonding": 3, "is_polar": false, "nearest_neighbours_Å": {"Ti–S": 2.4, "Pd–S": 2.51}, "neighbours": {"Pd": "6 S at 2.51 Å and 2 Ti at 3.04 Å [PdS₆ octahedron, angles 86 to 94°]", "Ti1": "6 S at 2.43 Å [TiS₆ octahedron]", "Ti2": "6 S (3 at 2.40 and 3 at 2.48 Å) and 1 Pd at 3.04 Å [TiS₆ octahedron]", "S": "3 Ti (1 at 2.40, 1 at 2.43 and 1 at 2.48 Å) and 1 Pd at 2.51 Å"}, "shortest_distances_of_other_pairs_Å": {"Ti–Ti": 3.43}, "lowest_mixture_of_other_formulas": [{"formula": "PdTi4S8", "space_group": "C2/m", "share_of_atoms": 0.969, "formation_energy_eV_per_atom": -1.411, "structure_is_by_analogy": true}, {"formula": "TiPd8", "space_group": "I4/mmm", "share_of_atoms": 0.016, "formation_energy_eV_per_atom": -0.357, "structure_is_by_analogy": true}, {"formula": "Pd3S", "space_group": "Cmcm", "share_of_atoms": 0.015, "formation_energy_eV_per_atom": -0.27, "structure_is_from": "the Materials Project"}], "energy_above_that_mixture_meV_per_atom": -2}, "notes_on_the_results": {"notes": ["Through its 6 S, Pd shares faces with 2 Ti, and corners with 12 Ti. Through its 6 S, Ti1 shares edges with 6 Ti, and corners with 6 Pd. Through its 6 S, Ti2 shares a face with 1 Pd, edges with 6 Ti, and corners with 3 Pd.", "The formation energy is relative to fcc Pd (ferromagnetic in r²SCAN, unlike the real metal; the moments lower that metal by about 10 meV per Pd atom), ω-Ti (lower in r²SCAN than its usual form) and orthorhombic S₈.", "Another structure of this formula, one built by analogy with a form of NiTi₃S₆, in space group P-31c, lies 1 meV per atom above the crystal, which counts as a tie, and has nearly the same volume.", "The relaxed crystal is itself among the listed phases, one built by analogy with a form of NiTi₃S₆.", "No lower state came from starting with parallel or opposed spins.", "It has no gap, as the valence and conduction bands overlap, by at least 0.31 eV."]}, "run_times": {"relaxation_and_ground_state": ["The learned potential PET-MAD, first guess at the structure, which DFT may not use (10 atoms): 15 s on 4 vCPUs (AMD EPYC).", "r²SCAN single point, 5 runs (10 atoms): from 9 s (200 k-points, light settings) to 16 s (200 k-points, spin-polarised, light settings) on 4 vCPUs (AMD EPYC), summing to 67 s.", "r²SCAN single point, 4 runs: from 11 s to 21 s (both of those: 20 atoms, 100 k-points, spin-polarised, light settings) on 16 vCPUs (AMD EPYC), summing to 61 s.", "r²SCAN relaxation (10 atoms, 245 k-points, 5 steps): 10 s on 16 vCPUs (AMD EPYC).", "r²SCAN single point with band energies, 2 runs (10 atoms, 245 k-points): 13 s (bands at 246 k-points) and 21 s (bands at 847 k-points) on 16 vCPUs (AMD EPYC).", "r²SCAN single point with band energies, 2 runs (10 atoms, 245 k-points): 13 s (bands at 15 k-points) and 16 s (bands at 33 k-points) on 4 vCPUs (AMD EPYC).", "Together these used 35 vCPU-minutes."]}}